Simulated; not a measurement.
{"formula": "PbCuVO4(OH)", "space_group": "Pnma", "property": "dielectric response", "method": {"name": "r²SCAN finite displacements for the vibrations and the Born charges, by forces and Berry phases, and HSE06 perturbation theory for the electronic permittivity, at 0 K, in its magnetic order", "program": "dft", "known_error": "In our tests of this method on magnetic insulators in which HSE06 gave a value, most of them with a U, the electronic permittivity was typically 5% from the measured one (12 crystals, whose mean errors reached 10%), and the static one typically 7% (15, many measured at room temperature, whose mean errors reached 21%), but no tested crystal was molecular or hydrogen-bonded."}, "notes": ["Perturbation theory here doesn't take r²SCAN with spin, so the electronic permittivity is HSE06's, on the same structure.", "Harmonic stretches of bonds to H lie several per cent above the real ones.", "The indices and the reflectance, at normal incidence, hold well below the gap and above the vibrations, and the polarisability is by Clausius and Mossotti's relation. A single permittivity is a mean over directions, and the single index and the reflectance follow from the mean electronic permittivity. The principal indices are listed lowest first, and the birefringence is their spread.", "Tensors have x along a and y in the plane of a and b, and a Born tensor is that of the atom at its site's listed position, with a row for each direction of the field. An element's sites are numbered in the structure's order.", "The listed frequencies are harmonic, at Γ and transverse, with each degenerate set given once, and a negative one is imaginary. Stability away from Γ wasn't calculated.", "The values leave out spin–orbit coupling.", "The remaining notes are on the crystal's structure and ground state.", "r²SCAN can choose the wrong magnetic order, or give one to a crystal that really has none."], "caution": "Some of these results are doubtful; see the notes after them.", "values": {"static_permittivity": null, "electronic_permittivity": 4.46, "ionic_permittivity": null, "refractive_index": 2.11, "principal_refractive_indices": [2.062, 2.109, 2.166], "birefringence": 0.104, "reflectance_below_the_gap": 0.128, "electronic_polarisability_Å3_per_formula_unit": 13.8, "static_permittivity_tensor": null, "electronic_permittivity_tensor": [[4.25, 0, 0], [0, 4.45, 0], [0, 0, 4.69]], "born_charges_e": [{"site": "Pb", "mean": 3.47, "tensor": [[3.33, 0, 0.18], [0, 3.28, 0], [-0.13, 0, 3.81]]}, {"site": "Cu", "mean": 2.1, "tensor": [[1.99, 0.08, -0.13], [0.61, 1.98, -0.14], [0.06, 0.04, 2.32]]}, {"site": "V", "mean": 3.77, "tensor": [[3.27, 0, -0.01], [0, 4.28, 0], [-0.24, 0, 3.77]]}, {"site": "O1", "mean": -1.66, "tensor": [[-1.61, 0, 0], [0, -1.43, 0], [0.02, 0, -1.93]]}, {"site": "O2", "mean": -1.93, "tensor": [[-2.47, 0, 0.83], [0, -0.87, 0], [1.32, 0, -2.43]]}, {"site": "O3", "mean": -1.89, "tensor": [[-2.59, 0, 0.97], [0, -1.0, 0], [1.11, 0, -2.08]]}, {"site": "O4", "mean": -2.28, "tensor": [[-1.59, 0.09, -0.02], [0.25, -3.23, 1.26], [-0.16, 1.34, -2.02]]}, {"site": "H", "mean": 0.7, "tensor": [[1.28, 0, -0.53], [0, 0.23, 0], [-0.55, 0, 0.58]]}], "infrared_active_frequencies_cm-1": [62, 70, 70, 78, 101, 115, 124, 127, 140, 146, 147, 178, 185, 186, 203, 204, 221, 237, 248, 267, 326, 336, 341, 375, 377, 388, 405, 411, 415, 422, 486, 487, 489, 682, 724, 755, 814, 838, 855, 871, 972, 980, 1035, 3307, 3310], "permittivity_that_each_adds": null, "other_optical_frequencies_cm-1": [-24, 31, 47, 55, 65, 77, 86, 88, 97, 117, 119, 131, 139, 140, 144, 149, 154, 165, 173, 194, 199, 204, 225, 250, 272, 290, 304, 322, 330, 336, 342, 357, 358, 364, 373, 383, 398, 403, 410, 414, 432, 443, 462, 490, 692, 694, 707, 722, 768, 810, 839, 851, 888, 965, 971, 1023, 1025, 1037, 3312, 3320], "highest_polar_longitudinal_frequency_cm-1": 3341}, "structure": {"cell": {"a": 7.729, "b": 6.05, "c": 9.199}, "sites": [["Pb", "4c", 0.1388, 0.25, 0.3313], ["Cu", "4a", 0, 0, 0], ["V", "4c", 0.1149, 0.25, 0.6993], ["O", "4c", 0.1381, 0.25, 0.062], ["O", "4c", 0.2884, 0.25, 0.5877], ["O", "4c", 0.4432, 0.25, 0.9125], ["O", "8d", 0.1113, 0.0052, 0.8035], ["H", "4c", 0.2485, 0.25, 1.0083]], "relaxed_in": "r²SCAN", "starting_structure": "a measured one from the Crystallography Open Database"}, "ground_state": {"method": "r²SCAN", "program": "dft", "energy_above_hull_meV_per_atom": 0, "magnetic_order": "antiferromagnetic"}, "notes_on_the_results": {"notes": ["The static permittivity is too unsure to count as a result. A vibration at Γ is imaginary, at 24i cm⁻¹, so in r²SCAN the crystal would distort, unless zero-point motion or heat holds it. The ions' response holds only at a minimum. Moving the atoms along the vibration at 24i cm⁻¹ would lower the space group to P2_12_12_1. As calculated, the static permittivity would be 18.9 along a, 19.4 along b and 15.5 along c, with a mean of 17.9.", "The lowest optical vibration's kinetic energy is 62% Pb and 29% O, and the highest one's 94% H.", "By site, the lowest vibration's kinetic energy is 62% Pb and 21% O3.", "Where the gap without exact exchange is narrow or closed, as it is here, HSE06's electronic permittivity can be far off.", "The structure's symmetry forbids piezoelectricity.", "For comparison, the crystal was relaxed again and calculated wholly in PBEsol, with a U of 7 eV on Cu and 2.4 eV on V. Its volume there is 1.1% smaller. Its gap on the k-mesh is then 1.79 eV. That gives a mean electronic permittivity of 5.29 and no firm static one, with the lowest vibration at 35i cm⁻¹. That relaxation, and any run in PBEsol with phonons or Berry phases, count in this record's times, but not in its values.", "The remaining notes are on the crystal's structure and ground state.", "Without a U, the gap in r²SCAN of a compound with moments on an open d shell can be several times too narrow."]}, "run_times": {"this_property": ["r²SCAN finite-difference Γ-point phonons with their ground state (36 atoms, 54 k-points, spin-polarised): 65 min on 16 vCPUs (Intel Xeon).", "r²SCAN single point with Berry-phase polarisation, 34 runs (36 atoms, 80 k-points, spin-polarised): 39 s to 2.8 min each on 16 vCPUs, summing to 63 min.", "HSE06 single point (36 atoms, 12 k-points, spin-polarised): 2.3 min on 16 vCPUs (Intel Xeon).", "HSE06 DFPT permittivity and Born charges with their ground state (36 atoms, 12 k-points, further k-points of its own for the field's response, spin-polarised): 29 min on 32 vCPUs (Intel Xeon).", "PBEsol+U single point, 2 runs (36 atoms, 24 k-points, spin-polarised): 35 to 39 s each on 4 vCPUs (AMD EPYC).", "PBEsol+U single point (36 atoms, 96 k-points, spin-polarised): 37 s on 16 vCPUs (AMD EPYC).", "PBEsol+U search for the lowest filling of the orbitals (36 atoms, 8 k-points, spin-polarised, light settings): 63 s on 4 vCPUs (AMD EPYC).", "PBEsol+U relaxation (36 atoms, 24 k-points, spin-polarised, 8 steps): 37 s on 16 vCPUs (AMD EPYC).", "PBEsol+U single point with band energies, 2 runs (36 atoms, 96 k-points, spin-polarised): 24 s (bands at 25 k-points) and 64 s (bands at 75 k-points) on 16 vCPUs (AMD EPYC).", "PBEsol+U DFPT Γ-point phonons, permittivity and Born charges with their ground state (36 atoms, 54 k-points, further k-points of its own for the field's response, spin-polarised): 11 min on 16 vCPUs (Intel Xeon).", "Together these used 54 vCPU-hours."]}}